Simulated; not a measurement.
{"formula": "Sr2NiAgN", "space_group": "P4/mmm", "property": "optical response and colour of a metal", "method": {"name": "r²SCAN", "program": "dft", "known_error": "In our tests on 21 metals, its reflectance near 633 nm missed the measured one by 4 percentage points in the median, but by 19 to 28 in copper, TiN and AuAl₂, and in an earlier test by 38 in VN."}, "notes": ["The spectrum is that of independent particles, without local fields or spin–orbit coupling. The free electrons' damping isn't calculated, but taken as 0.1 eV. The transitions between bands are smeared by 0.1 eV, and their lifetimes, which would smooth peaks and dips, are left out.", "A reflectance is a flat surface's at normal incidence, and the colour is that of its mirror reflection in daylight. They and ε are means over polarisations. The film is free-standing and has that mean ε, and the sunlight is AM1.5G. The sphere is far smaller than the wavelength, and a value for a range is a mean over photon energy.", "r²SCAN puts the filled d bands of Ag too high, so any transitions from them begin too low, in a true metal by some tenths of an eV. These are the figures of the magnetic order that is given, and can change much with that order. The plasma energy and colour can be far off if the moments are false.", "The lowest plasmon is taken as the first energy at which ε₁ rises through zero with an ε₂ under 2, or under 5 if that zero is sharp. The strongest peak of energy loss can lie far higher. Over 8 eV ε₁ often grazes zero, so the plasmon can be many eV wide, and another zero could have counted. Its energy hasn't been tested against measurement."], "caution": "The crystal's structure or ground state is in some doubt; see the notes after the results.", "values": {"unscreened_plasma_energy_of_free_electrons_eV": 3.63, "least_unscreened_plasma_energy_over_polarisations_eV": 2.75, "polarisation_of_plasmon_and_onset": "along c", "lowest_plasmon_eV": 9.57, "interband_onset_eV": null, "reflectance_percent": {"450 nm": 45, "550 nm": 44, "633 nm": 46, "650 nm": 47}, "permittivity_at_633_nm": {"ε1": 0.53, "ε2": 10}, "interband_ε2": {"0.5 eV": 26, "0.75 eV": 14, "1 eV": 11, "1.25 eV": 11, "1.5 eV": 11, "2 eV": 9.7, "3 eV": 7.0, "5 eV": 2.7}, "colour_CIELAB": {"L*": 73, "a*": 0, "b*": 0, "C*": 0}, "sunlight_absorbed_by_an_opaque_piece_percent": 52, "daylight_through_a_10_nm_film_percent": 41, "width_of_hyperbolic_range_eV": 0.0, "absorption_of_a_small_sphere_in_water_um2_per_um3": {"400 to 700 nm": 27, "700 to 1350 nm": 7.8}, "mean_interband_ε2_from_800_to_2500_nm": 13}, "structure": {"cell": {"a": 5.411, "c": 3.602}, "sites": [["Sr", "2e", 0, 0.5, 0.5], ["Ni", "1a", 0, 0, 0], ["Ag", "1c", 0.5, 0.5, 0], ["N", "1b", 0, 0, 0.5]], "relaxed_in": "r²SCAN", "starting_structure": "a calculated one from the Alexandria database"}, "ground_state": {"method": "r²SCAN", "program": "dft", "energy_above_hull_meV_per_atom": 47, "magnetic_order": "ferromagnetic", "kind_of_order_is_decided_in_this_method": false}, "notes_on_the_results": {"notes": ["The free electrons' plasma energy is 3.63 eV (2.7 across c and 4.9 along c). The plasmon is given for light polarised along c, where the crystal conducts best. That polarisation's ε₁ first rises through zero at 4.81 eV, but with an ε₂ of 2.2 that is too damped to count as a plasmon. With such a loss a zero counts only if its width is under a fifth of its energy, and this one's width is 1.26 eV. The lowest zero that is sharp, or has little loss, is the plasmon at 9.57 eV.", "For light polarised along c, the ε₂ of the transitions between bands is already over 1 at 0.3 eV, the lowest energy that is looked at, so no onset is given. A clear window, in which it stays under 1 just above the plasmon, is looked for only where the plasmon lies under 5 eV.", "At 633 nm, by axis, ε is 4.5 + 11i across c and −7.4 + 8.9i along c. Depending on the polarisation, it reflects 38% across c and 63% along c, a contrast of 24 points by the unrounded values.", "Between 0.5 and 5 eV, a small sphere of it in water absorbs with its most prominent peak at 4.04 eV, where its cross-section for each volume is 84 μm² per μm³ and ε is −1.6 + 4.1i for the polarisation that absorbs most. The sphere's plasmon needs ε₁ near −3.5 and a small ε₂.", "From 0.85 eV to 2.58 eV, ε₁ is negative for one polarisation and positive for another, and that is the widest of several such stretches. But to count as hyperbolic it has to be larger in size than ε₂ in both, and no such range is 0.05 eV wide. Within that stretch it comes nearest at 1.64 eV, where ε is 6.2 + 10i across c and −9.8 + 12i along c.", "The remaining notes are on the crystal's structure and ground state.", "The magnetic order is undecided, since the lowest states are too close to rank with confidence. DFT often gives a metal weak moments that the real one lacks, so this one's may not be real."]}, "run_times": {"this_property": ["r²SCAN single point with independent-particle optics (5 atoms, 896 k-points, 448-point k-mesh for the optics, 79 bands, k·p interpolation between the k-points, spin-polarised): 71 s on 4 vCPUs (AMD EPYC)."]}}